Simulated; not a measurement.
{"formula": "C18H32MnN2O8P2", "space_group": "P-1", "property": "surface energy and band edges", "of": {"face": "(0 1 0)", "termination": "H, with H at 0.16 Å, CH (out of CH2O) at 0.62 Å, 2 H (out of C2H3) at 1.44 Å, H at 1.79 Å, C2H (out of C2H3) at 1.98 Å, CO at 2.61 Å, HO (out of CH2O) at 2.85 Å, H at 2.97 Å, P at 3.09 Å and 2 H at 3.53 Å beneath it as cut"}, "method": {"name": "r²SCAN+rVV10 on a slab, with HSE06 for the band edges that are marked so", "program": "dft", "known_error": "Magnets with a gap are untested, and on ten faces of other crystals ionisation energies were on average 0.8 eV too low in r²SCAN and 0.4 eV off in HSE06, and up to 1.7 and 1.1 too low."}, "notes": ["The slab was started in the crystal's magnetic order, and no other was tried at the face.", "Layers, chains or molecules can stay where the learned potential left them, with forces under the limit, so the outer atoms' moves are unsure.", "The moments are sizes, for each element's outermost atoms, however deep those lie. Each is within a sphere whose radius is about 0.4 of its atom's shortest bond, so a change in that bond at the face changes the value by that alone.", "The cut isn't flat, but goes round some atoms.", "The cut breaks only hydrogen bonds, 3.0 H···O (1.54 Å) per nm², for the two new faces together.", "The slab's atoms weren't shaken in DFT, so any distortion that orders the orbitals at the face may have been missed. In our tests with a U on six faces whose ions have a choice of orbitals, shaking lowered two surface energies, by 12 and 23%.", "The slab is bare and stoichiometric. A learned potential (PET-OMat) chose its cut and starting positions, from which r²SCAN+rVV10 relaxed it, with its middle held. A reconstruction may have been missed.", "The remaining notes are on the crystal's structure and ground state.", "Without a U, the gap in r²SCAN+rVV10 of a compound with moments on an open d shell can be several times too narrow.", "r²SCAN+rVV10 can choose the wrong magnetic order, or give one to a crystal that really has none."], "caution": "The crystal's structure or ground state is in some doubt; see the notes after the results.", "structure": {"cell": {"a": 6.561, "b": 8.665, "c": 10.166, "alpha": 78.41, "beta": 84.64, "gamma": 80.74}, "sites": [["N", "2i", 0.1971, 0.9823, 0.8096], ["H", "2i", 0.0271, 0.0884, 0.2838], ["H", "2i", 0.0227, 0.5227, 0.8123], ["H", "2i", 0.032, 0.5389, 0.636], ["H", "2i", 0.0251, 0.2871, 0.0374], ["H", "2i", 0.0766, 0.349, 0.7416], ["H", "2i", 0.1712, 0.9213, 0.4972], ["H", "2i", 0.1885, 0.7221, 0.3866], ["H", "2i", 0.2587, 0.2479, -0.0084], ["H", "2i", 0.2699, 0.5279, 0.4763], ["H", "2i", 0.3184, 0.5113, 0.9571], ["H", "2i", 0.3126, 0.2975, 0.3676], ["H", "2i", 0.3453, 0.3167, 0.191], ["H", "2i", 0.3373, 0.9379, 0.32], ["H", "2i", 0.4465, 0.0466, 0.8857], ["H", "2i", 0.4527, 0.6357, 0.3747], ["H", "2i", 0.5337, 0.3715, 0.2802], ["Mn", "1a", 0, 0, 0], ["C", "2i", 0.0152, 0.5327, 0.2679], ["C", "2i", 0.1256, 0.9476, 0.7015], ["C", "2i", 0.2385, 0.9533, 0.5792], ["C", "2i", 0.2475, 0.5397, 0.2642], ["C", "2i", 0.2932, 0.6115, 0.3821], ["C", "2i", 0.3681, 0.3718, 0.2751], ["C", "2i", 0.3879, 0.021, 0.7974], ["C", "2i", 0.4371, 0.9966, 0.5644], ["C", "2i", 0.4891, 0.9703, 0.3213], ["P", "2i", 0.3278, 0.6655, 0.1075], ["O", "2i", 0.1407, 0.2002, 0.0419], ["O", "2i", 0.2296, 0.8354, 0.1074], ["O", "2i", 0.2325, 0.6062, 0.9908], ["O", "2i", 0.4377, 0.3612, 0.9116]], "relaxed_in": "r²SCAN+rVV10", "starting_structure": "a measured one from the Crystallography Open Database", "slab": {"atoms": 189, "thickness_A": 25.2, "surface_cell": {"a": 6.56, "b": 10.17, "gamma": 95.4}}}, "values": {"surface_energy_J_per_m2": 0.22, "ionisation_energy_eV": 3.91, "electron_affinity_eV": 3.12, "ionisation_energy_hse06_eV": 5.16, "electron_affinity_hse06_eV": 2.78, "gap_at_face_eV": 0.79, "tensile_surface_stress_averaged_over_directions_N_per_m": 0.0, "outer_atoms_move_out_from_slab_middle_A": {"H": 0.14}, "moment_within_spheres_of_topmost_atoms_μB": {"Mn": 4.17}, "their_moment_within_spheres_in_the_crystal_μB": {"Mn": 4.18}}, "ground_state": {"method": "r²SCAN+rVV10", "program": "dft", "energy_above_hull_meV_per_atom": 115, "magnetic_order": "ferromagnetic", "kind_of_order_is_decided_in_this_method": false}, "notes_on_the_results": {"notes": ["The remaining notes are on the crystal's structure and ground state.", "Its volume ends 7% smaller than in the measured structure from which it began. The calculation leaves out thermal and zero-point expansion.", "The magnetic order is undecided, since the lowest states are too close to rank with confidence."]}, "run_times": {"this_property": ["The learned potential PET-OMat, first guess at the structure, which DFT may not use (63 atoms): 36 s on 4 vCPUs (AMD EPYC).", "The learned potential PET-OMat, screening and relaxations of candidate slabs, 6 runs: from 10 s (at most 96 atoms) to 28 min (at most 200 atoms, 14 faces) on 16 vCPUs (AMD EPYC), summing to 40 min.", "r²SCAN+rVV10 relaxation in a fixed cell, 6 runs (spin-polarised, cell with vacuum): from 2.8 min (126 atoms, 12 k-points, 12 steps) to 7.5 min (189 atoms, 12 k-points, 13 steps) on 16 vCPUs (AMD EPYC), summing to 32 min.", "r²SCAN+rVV10 single point, 13 runs (spin-polarised): from 31 s (63 atoms, 63 k-points) to 4.5 min (189 atoms, 20 k-points, cell with vacuum) on 16 vCPUs (AMD EPYC), summing to 24 min.", "r²SCAN+rVV10 single point with band energies, 5 runs (spin-polarised): from 14 s (63 atoms, 18 k-points, bands at 1 k-point) to 7.7 min (189 atoms, 20 k-points, bands at 20 k-points, cell with vacuum) on 16 vCPUs (AMD EPYC), summing to 16 min.", "HSE06 single point with band energies (63 atoms, 18 k-points, bands at 6 k-points, spin-polarised): 55 s on 32 vCPUs (AMD EPYC).", "HSE06 single point, 3 runs (spin-polarised, cell with vacuum): from 4.7 min (126 atoms, 6 k-points) to 12 min (189 atoms, 4 k-points) on 16 vCPUs (AMD EPYC), summing to 22 min.", "Together these used 36 vCPU-hours.", "These runs were for 3 cuts of its faces together."]}}